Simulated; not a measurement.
{"formula": "BaMg4Au", "space_group": "Pmma", "property": "plasma frequency and Fermi velocity", "method": {"name": "r²SCAN", "program": "The DFT code and BoltzTraP2 26.3.1", "known_error": "In our tests on 28 metals, its plasma frequencies missed the measured ones by 13% in the median and were mostly too high, most of all in the magnets Fe and FeSn, at 1.7 and 2.6 times the measured."}, "notes": ["BoltzTraP2 interpolated the bands from 1976 irreducible k-points. The sums over the Fermi surface are at 300 K, without spin–orbit coupling. The plasma frequency is Drude's, unscreened. All electrons are taken to have one mean free path λ, which isn't calculated. Correlations that make electrons heavier are left out."], "values": {"plasma_frequency_eV": 3.74, "rms_fermi_velocity_1e5_m_per_s": 4.83, "resistivity_times_mean_free_path_1e-16_ohm_m2": 19.3, "lowest_plasma_frequency_eV": 2.33, "highest_plasma_frequency_eV": 4.66, "resistivity_times_mean_free_path_along_best_axis_1e-16_ohm_m2": 13.1, "resistivity_times_mean_free_path_along_worst_axis_1e-16_ohm_m2": 34.8}, "structure": {"cell": {"a": 8.908, "b": 4.46, "c": 8.22}, "sites": [["Ba", "2e", 0.25, 0, 0.4082], ["Mg", "2a", 0, 0, 0], ["Mg", "2f", 0.25, 0.5, 0.0438], ["Mg", "4j", 0.0688, 0.5, 0.7267], ["Au", "2e", 0.25, 0, 0.8175]], "relaxed_in": "r²SCAN", "starting_structure": "a calculated one from the Alexandria database"}, "ground_state": {"method": "r²SCAN", "program": "dft", "energy_above_hull_meV_per_atom": 15, "magnetic_order": "none"}, "notes_on_the_results": {"notes": ["The plasma frequency is 4.66 eV along b, 3.85 along a and 2.33 along c, with a root mean square of 3.74. On their own k-mesh, these sums have 0.63 states per eV and atom at the Fermi level.", "The resistivity times λ is 13.1 × 10⁻¹⁶ Ω m² along b, 20.0 along a and 34.8 along c, with a harmonic mean of 19.3."]}, "run_times": {"this_property": ["r²SCAN single point with band energies, 10 runs (12 atoms, 160 k-points): from 11 s (bands at 126 k-points) to 46 s (bands at 988 k-points) on 16 vCPUs (AMD EPYC), summing to 4.2 min.", "BoltzTraP2, band interpolation and Boltzmann transport, 5 runs (12 atoms, 7 bands): from 3 s (52 irreducible k-points) to 25 s (1,976 irreducible k-points) on 4 vCPUs (AMD EPYC), summing to 46 s.", "Together these used 71 vCPU-minutes."]}}